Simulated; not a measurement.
{"formula": "In2Sn2O7", "space_group": "Fd-3m", "property": "orbital make-up of the electronic states", "method": {"name": "r²SCAN, with Löwdin's projections of the states", "program": "our DFT code", "known_error": "In our tests on 61 crystals, our DFT code and VASP agreed within 0.05 eV on a centre and 1 point on a share nine times in ten, but another choice of orbitals often changes a share by 10 to 60% of itself, and typically moves a centre by 0.1 eV, or by 0.3 for an early metal's d and 0.7 for a metal's p."}, "notes": ["Our DFT code projects the states on free atoms' orbitals, made orthogonal by Löwdin's method, and our own script averages over energy, so counts and shares are approximate.", "A shell's centre is the mean energy of the middle 80% of its filled states, over all its element's atoms, and its marks are the means around their 10% and 90% points. Its count includes its share of the bonds, so a formally empty shell has one too.", "What a shell has below the lowest energy that is counted, as in the 2s bands of N, O and F, is left out, so its count can be short.", "Energies are from the valence-band top, and states are counted down to −12 eV, or −17 for In 5s and Sn 5s. A shell may have gaps between its marks, so its centre is a mean and needn't be a level. Weight in a distant band can pull a mark far out, and the centre too.", "The shares of the highest filled and the lowest empty state are means over any states that are degenerate with them. Those within 0.3 eV can differ, since a flatter band nearby can outweigh that state.", "The rest of the states lies in shells that aren't named, such as most elements' outer s, or in no orbital, as between the atoms.", "These states are calculated without spin–orbit coupling, which would split In 5p and Sn 5p.", "The remaining notes are on the crystal's structure and ground state.", "The gap of an oxide of Zn, Cd, In or tetravalent Sn in r²SCAN is often half the real one."], "values": {"filled_shells": {"In 5s": {"electrons_per_atom": 0.6, "centre_eV": -4.99, "lower_mark_eV": -6.1, "upper_mark_eV": -3.8}, "In 5p": {"electrons_per_atom": 0.7, "centre_eV": -3.27, "lower_mark_eV": -4.5, "upper_mark_eV": -1.9}, "Sn 5s": {"electrons_per_atom": 0.6, "centre_eV": -6.5, "lower_mark_eV": -7.3, "upper_mark_eV": -3.9}, "Sn 5p": {"electrons_per_atom": 0.9, "centre_eV": -3.8, "lower_mark_eV": -5.3, "upper_mark_eV": -1.8}, "O 2p": {"electrons_per_atom": 5.0, "centre_eV": -2.48, "lower_mark_eV": -5.3, "upper_mark_eV": -0.6}}, "shares_within_0.3_eV_of_the_valence_band_top_percent": {"O 2p": 97, "the rest": 2}, "shares_within_0.3_eV_of_the_conduction_band_bottom_percent": {"In 5s": 45, "Sn 5s": 18, "O 2p": 7, "In 5p": 2, "Sn 5p": 1, "the rest": 28}, "shares_of_the_highest_filled_state_percent": {"O 2p": 98, "the rest": 2}, "shares_of_the_lowest_empty_state_percent": {"In 5s": 50, "Sn 5s": 20, "the rest": 30}}, "structure": {"origin_choice": 2, "cell": {"a": 10.235}, "sites": [["In", "16c", 0, 0, 0], ["Sn", "16d", 0.5, 0.5, 0.5], ["O", "8a", 0.125, 0.125, 0.125], ["O", "48f", 0.4087, 0.125, 0.125]], "relaxed_in": "r²SCAN", "starting_structure": "a calculated one from the Alexandria database"}, "ground_state": {"method": "r²SCAN", "program": "our DFT code", "energy_above_hull_meV_per_atom": 100, "magnetic_order": "none"}, "run_times": {"this_property": ["Our DFT code, r²SCAN single point with density of states (22 atoms, 5×5×5 k-mesh, 10×10×10 k-mesh for the density of states): 12 s on 16 vCPUs (AMD EPYC)."]}}